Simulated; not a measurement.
{"formula": "GeSi", "space_group": "F-43m", "property": "a dopant's or impurity's charge states, levels and formation energy", "of": {"defect": "Cr on Ge's site"}, "series": ["Guests on Ge's site in GeSi (F-43m)", "Cr on Ge's site in different crystals"], "results": {"r²SCAN": {"method": {"name": "r²SCAN supercell at one k-point, searched from several starting structures in PBEsol, corrected for its size, and set against HSE06's band edges, with the energies of the states that are stable or nearly so from a larger supercell of 128 atoms at four k-points", "program": "VASP 6.6.1 for the supercells and the alignment of the band edges, and our DFT code for the host's permittivities, gap in HSE06 and competing phases, with our own scripts for the search, the relaxations and the size correction", "known_error": "As it's run here, against 45 measured levels of 3d metals on a site (19 in Si or Ge), this method was 0.21 eV off on average, or 17% of the gap (101% at worst), and mostly too high, where guessing mid-gap is 24% off. Any that it didn't find in the gap (8) count as at its edge. That missed our pass mark, since it often mistook the change from one guest to another. As it's run here, 30 levels of 3d metals were 0.19 eV from measured ones on average, or 22% of their mean depth, and mostly too high. Any that it didn't find in the gap (1) count as at its edge. The tests of the method as it's run here weren't blind: the calculation, and our rules for which values count, were refined after results on those cases had been seen, though nothing was fitted to them. With earlier builds and no larger supercell, a blind test passed our mark on 28 levels of Ti to Cu, nearly all in tetrahedral semiconductors, whose depths were 0.18 eV from measured ones on average (21% of the mean depth), though both in gaps of over 3.5 eV were 0.8 eV too high. Formation energies were checked only for 8 interstitial 3d metals in Si, and were 0.43 eV (16%) from measured ones on average, and mostly too low.", "formation_energies": "They are VASP's, all shifted by under 0.01 eV, which is our DFT code's difference from it on single points at a charge of 0, each with its own elements. That is because VASP's PAW files here are lighter."}, "values": {"host_band_gap_in_HSE06_eV": 1.09, "stable_charges": [0, -1], "transition_levels": [{"charges": "0/-1", "above_valence_band_eV": 0.77, "below_conduction_band_eV": 0.32}], "formation_energy_with_fermi_level_at_valence_band_top_eV": {"0": 3.06, "-1": 3.83, "-2": 5.12}, "formation_energy_with_fermi_level_in_mid_gap_eV": 3.06, "growth_for_these_energies": {"favours_the_defect": "most", "chemical_potentials_from_elements_at_0_K_eV": {"Cr": -0.79, "Ge": 0.0}, "in_equilibrium_with": ["the phases into which the crystal would decompose, in its place", "elemental Ge", "elemental Si", "solid CrSi₂ from the Materials Project"]}, "unpaired_electrons": {"0": 2, "-1": 3}, "capture_of_a_carrier": {"check_of_the_relaxation_energy": {"method": "r²SCAN in VASP, on its own structures, corrected for each cell's size", "in_the_first_supercell_at_one_k_point_eV": 0.18, "in_128_atoms_with_four_k_points_eV": 0.08, "note": "With those four the defect's level is a partly filled band, which can hide a real Jahn–Teller distortion, so that cell's value may itself be too low."}, "doubt": "In r²SCAN a larger supercell with four k-points makes the relaxation energy 56% lower. With those four the defect's level is a partly filled band, which can hide a real Jahn–Teller distortion, so that cell's value may itself be too low. Neither cell's value is known to be right. This capture's own is the first cell's, so it and the distance, Huang–Rhys factor, barrier and emission that go with it can't be trusted. The zero-phonon line doesn't depend on it.", "charge_before": -1, "captures": "hole", "zero_phonon_line_eV": 0.77, "relaxation_energy_eV": 0.18, "mean_phonon_energy_meV": 26, "huang_rhys_factor": null, "classical_barrier_to_nonradiative_capture_eV": null, "emission_peak_if_radiative_eV": null, "emission_width_at_300_K_eV": null}}, "bader_charges": {"method": "Bader's partition of r²SCAN's density in our DFT code, on VASP's structures and spins, in units of e. They are usually much smaller than formal charges.", "by_the_cell's_charge": {"0": {"guest": 0.64, "atom_that_it_replaces": -0.35, "nearest_neighbours": [{"element": "Si", "count": 4, "mean_charge": 0.11, "in_the_perfect_crystal": 0.35}]}, "−1": {"guest": 0.62, "atom_that_it_replaces": -0.35, "nearest_neighbours": [{"element": "Si", "count": 4, "mean_charge": 0.14, "in_the_perfect_crystal": 0.35}]}}}, "second_code": {"method": "Our DFT code repeated the stable states in r²SCAN as single points on VASP's structures and spins, with its own PAW files and its own energies of the elements. It then searched each for a lower electronic state, with the spin free and the atoms held. The structures, the band edges, any change in a larger supercell and any hydrogen-like estimate are taken from the first calculation, so those aren't checked.", "levels_above_valence_band": {"(0/−1)": {"VASP_eV": 0.77, "dft_eV": 0.78, "difference_as_percent_of_the_gap": 0.4}}, "formation_energy_from_the_elements_in_mid_gap": {"VASP_eV": 2.27, "dft_eV": 2.27, "difference_as_percent": 0.0}, "search_by_charge": {"0": "It found no state more than 0.05 eV lower.", "−1": "It found no state more than 0.05 eV lower."}}}, "HSE06": {"method": {"name": "HSE06 supercell at one k-point, with the atoms relaxed from where r²SCAN left them after a search in PBEsol, and corrected for its size, with r²SCAN's changes of energy in a larger supercell of 128 atoms at four k-points", "program": "Our DFT code, after the semilocal runs in VASP 6.6.1, with our own scripts for the search, the relaxations and the size correction", "known_error": "As it's run here, against 45 measured levels of 3d metals on a site (19 in Si or Ge), this method was 0.18 eV off on average, or 16% of the gap (101% at worst), where guessing mid-gap is 24% off. Any that it didn't find in the gap (7) count as at its edge. That missed our pass mark, since it often mistook the change from one guest to another. As it's run here, 30 levels of 3d metals were 0.18 eV from measured ones on average, or 21% of their mean depth. Any that it didn't find in the gap (5) count as at its edge. The tests of the method as it's run here weren't blind: the calculation, and our rules for which values count, were refined after results on those cases had been seen, though nothing was fitted to them."}, "values": {"host_band_gap_eV": 1.09, "stable_charges": [0, -1], "transition_levels": [{"charges": "0/-1", "above_valence_band_eV": 0.65, "below_conduction_band_eV": 0.44}], "capture_of_a_carrier": {"check_of_the_relaxation_energy": {"method": "r²SCAN in VASP, on its own structures, corrected for each cell's size", "in_the_first_supercell_at_one_k_point_eV": 0.18, "in_128_atoms_with_four_k_points_eV": 0.08, "note": "With those four the defect's level is a partly filled band, which can hide a real Jahn–Teller distortion, so that cell's value may itself be too low."}, "doubt": "In r²SCAN a larger supercell with four k-points makes the relaxation energy 56% lower. With those four the defect's level is a partly filled band, which can hide a real Jahn–Teller distortion, so that cell's value may itself be too low. Neither cell's value is known to be right. This capture's own is the first cell's, so it and the distance, Huang–Rhys factor, barrier and emission that go with it can't be trusted. The zero-phonon line doesn't depend on it.", "charge_before": -1, "captures": "hole", "zero_phonon_line_eV": 0.65, "relaxation_energy_eV": 0.2, "mean_phonon_energy_meV": 27, "huang_rhys_factor": null, "classical_barrier_to_nonradiative_capture_eV": null, "emission_peak_if_radiative_eV": null, "emission_width_at_300_K_eV": null}}}, "DD-RSH-CAM": {"method": {"name": "DD-RSH-CAM supercell at one k-point, with the atoms relaxed from where r²SCAN left them after a search in PBEsol, and corrected for its size, with r²SCAN's changes of energy in a larger supercell of 128 atoms at four k-points", "program": "Our DFT code, after the semilocal runs in VASP 6.6.1, with our own scripts for the search, the relaxations and the size correction", "known_error": "As it's run here, against 42 measured levels of 3d metals on a site (19 in Si or Ge), this method was 0.23 eV off on average, or 19% of the gap (89% at worst), where guessing mid-gap is 24% off. Any that it didn't find in the gap (7) count as at its edge. That missed our pass mark, since it often mistook the change from one guest to another. It gave no value for 3 more. As it's run here, 27 levels of 3d metals were 0.44 eV from measured ones on average, or 51% of their mean depth. We count that as a miss. Any that it didn't find in the gap (7) count as at its edge. It gave no value for 3 more, which may be the harder ones. The tests of the method as it's run here weren't blind: the calculation, and our rules for which values count, were refined after results on those cases had been seen, though nothing was fitted to them."}, "values": {"host_band_gap_eV": 1.01, "stable_charges": [0, -1], "transition_levels": [{"charges": "0/-1", "above_valence_band_eV": 0.61, "below_conduction_band_eV": 0.4}], "capture_of_a_carrier": {"check_of_the_relaxation_energy": {"method": "r²SCAN in VASP, on its own structures, corrected for each cell's size", "in_the_first_supercell_at_one_k_point_eV": 0.18, "in_128_atoms_with_four_k_points_eV": 0.08, "note": "With those four the defect's level is a partly filled band, which can hide a real Jahn–Teller distortion, so that cell's value may itself be too low."}, "doubt": "In r²SCAN a larger supercell with four k-points makes the relaxation energy 56% lower. With those four the defect's level is a partly filled band, which can hide a real Jahn–Teller distortion, so that cell's value may itself be too low. Neither cell's value is known to be right. This capture's own is the first cell's, so it and the distance, Huang–Rhys factor, barrier and emission that go with it can't be trusted. The zero-phonon line doesn't depend on it.", "charge_before": -1, "captures": "hole", "zero_phonon_line_eV": 0.61, "relaxation_energy_eV": 0.22, "mean_phonon_energy_meV": 26, "huang_rhys_factor": null, "classical_barrier_to_nonradiative_capture_eV": null, "emission_peak_if_radiative_eV": null, "emission_width_at_300_K_eV": null}}}}, "formation_energy_from_the_elements_in_mid_gap": {"about": "The guest comes from its element at 0 K, and any atom that it replaces returns to its own, so no compound limits their chemical potentials. The Fermi level is in the middle of HSE06's gap, and each method has its own lowest charge there. The elements have r²SCAN's structures and magnetic orders in each method, but for weak moments and moves worth under 0.05 eV, and any change that r²SCAN found in a larger supercell is added in each. Unless it's noted otherwise, the r²SCAN and rev-vdW-DF2 values are VASP's, shifted by our DFT code's difference from it on single points in r²SCAN. The HSE06 value comes from the same code and supercells as its levels, with no dispersion forces. The rev-vdW-DF2 value comes from single points in VASP on r²SCAN's structures and spins, at each charge within 0.5 eV of the lowest in r²SCAN. HSE06's and rev-vdW-DF2's formation energies haven't been checked against measurements. HSE06's value rests on elemental Cr, and a hybrid is poorly suited to a magnetic metal.", "r²SCAN": {"program": "VASP, shifted towards our DFT code", "charge": 0, "energy_eV": 2.27}, "HSE06": {"program": "our DFT code", "charge": 0, "energy_eV": 2.44, "by_charge_with_fermi_level_at_valence_band_top_eV": {"0": 2.44, "−1": 3.09}}, "rev-vdW-DF2": {"program": "VASP, shifted towards our DFT code", "charge": 0, "energy_eV": 2.3}, "agreement": {"on_the_sign": "they agree", "spread_eV": 0.17, "spread_as_percent_of_the_mean_size": 7}}, "explaining_quantities": {"about": "These are for the first supercell, and the charges that came out stable, except those whose energy is only an estimate. Each functional relaxes from the last one's structure, and stops once it's predicted to gain under 8 meV more (16 in r²SCAN, after its first step), so distances may be a few hundredths of an Å off its own minimum, or still the last one's. One k-point can split bonds that should be equal, by as much as 6% for a soft centre in a narrow gap, and so a splitting of that size doesn't show a real distortion. A guest's move off its site may be false too. Orbitals are Kohn–Sham ones at the supercell's one k-point, which misses the band edges, and count from that functional's own valence-band top with no correction for the cell's charge, so they aren't transition levels. The nearest atoms needn't all be bonded.", "host_band_edges_on_r²SCAN's_structure_with_the_mean_potentials_aligned": {"r²SCAN": {"valence_band_top_eV": 0.0, "conduction_band_bottom_eV": 0.78}, "HSE06": {"valence_band_top_eV": -0.21, "conduction_band_bottom_eV": 0.89}}, "host_static_permittivity_in_r²SCAN_principal_values": [13.0, 13.0, 13.0], "r²SCAN": {"moments_and_shares": "within VASP's atomic spheres", "nearest_atoms_of_the_replaced_atom_Å": {"Si": [2.4, 2.4, 2.41, 2.4]}, "by_charge": {"0": {"nearest_atoms_Å": {"Si": [2.4, 2.4, 2.42, 2.43]}, "largest_move_of_a_host_atom_Å": 0.09, "the_cell's_moment_μB": 2, "moment_on_the_guest_μB": 2.55, "highest_filled_orbital": {"eV": -0.18, "percent_on_the_guest": 12}, "lowest_empty_orbital": {"eV": 0.5, "percent_on_the_guest": 51}}, "-1": {"nearest_atoms_Å": {"Si": [2.38, 2.39, 2.39, 2.39]}, "guest_off_its_site_Å": 0.09, "largest_move_of_a_host_atom_Å": 0.1, "the_cell's_moment_μB": 3, "moment_on_the_guest_μB": 2.74, "highest_filled_orbital": {"eV": 0.17, "percent_on_the_guest": 45}, "lowest_empty_orbital": {"eV": 0.88, "percent_on_the_guest": 47}}}}, "HSE06": {"moments_and_shares": "Hirshfeld's and Voronoi's, in our DFT code", "nearest_atoms_of_the_replaced_atom_Å": {"Si": [2.4, 2.4, 2.41, 2.4]}, "by_charge": {"0": {"nearest_atoms_Å": {"Si": [2.43, 2.43, 2.44, 2.45]}, "largest_move_of_a_host_atom_Å": 0.11, "the_cell's_moment_μB": 2, "moment_on_the_guest_μB": 3.08, "highest_filled_orbital": {"eV": -0.21, "percent_on_the_guest": 7}, "lowest_empty_orbital": {"eV": 0.84, "percent_on_the_guest": 34}}, "-1": {"nearest_atoms_Å": {"Si": [2.39, 2.4, 2.41, 2.41]}, "guest_off_its_site_Å": 0.09, "largest_move_of_a_host_atom_Å": 0.12, "the_cell's_moment_μB": 3, "moment_on_the_guest_μB": 3.29, "highest_filled_orbital": {"eV": -0.01, "percent_on_the_guest": 26}, "lowest_empty_orbital": {"eV": 1.26, "percent_on_the_guest": 33}}}}, "DD-RSH-CAM": {"moments_and_shares": "Hirshfeld's and Voronoi's, in our DFT code", "nearest_atoms_of_the_replaced_atom_Å": {"Si": [2.4, 2.4, 2.41, 2.4]}, "by_charge": {"0": {"nearest_atoms_Å": {"Si": [2.45, 2.45, 2.46, 2.46]}, "largest_move_of_a_host_atom_Å": 0.15, "the_cell's_moment_μB": 2, "moment_on_the_guest_μB": 3.4, "highest_filled_orbital": {"eV": -0.11, "percent_on_the_guest": 7}, "lowest_empty_orbital": {"eV": 0.84, "percent_on_the_guest": 27}}, "-1": {"nearest_atoms_Å": {"Si": [2.41, 2.42, 2.44, 2.44]}, "guest_off_its_site_Å": 0.1, "largest_move_of_a_host_atom_Å": 0.12, "the_cell's_moment_μB": 3, "moment_on_the_guest_μB": 3.57, "highest_filled_orbital": {"eV": -0.06, "percent_on_the_guest": 7}, "lowest_empty_orbital": {"eV": 1.27, "percent_on_the_guest": 31}}}}}, "structure": {"host": {"relaxed_in": "r²SCAN", "relaxed_by": "our DFT code", "cell": {"a": 5.547}, "sites": [["Ge", "4a", 0, 0, 0], ["Si", "4c", 0.25, 0.25, 0.25]], "starting_structure": "a calculated one from the Materials Project"}, "defect_in_r²SCAN": {"supercell_vectors_Å": [[-8.32, 0.0, 8.32], [0.0, 8.32, 8.32], [-8.32, 8.32, 0.0]], "the_16_nearest_atoms_from_the_guest_by_charge_Å": {"0": [["Si", 1.42, -1.28, -1.46], ["Si", -1.46, -1.28, 1.41], ["Si", 1.33, 1.53, 1.32], ["Si", -1.35, 1.51, -1.34], ["Ge", -0.02, -2.64, 2.78], ["Ge", 2.78, -2.64, -0.01], ["Ge", -0.02, -2.64, -2.81], ["Ge", -2.81, -2.64, -0.03], ["Ge", 2.75, 0.17, 2.74], ["Ge", -2.77, 0.17, -2.77], ["Ge", -2.81, 0.17, 2.77], ["Ge", 2.77, 0.17, -2.81], ["Ge", -0.03, 2.92, 2.74], ["Ge", 2.75, 2.92, -0.04], ["Ge", -2.78, 2.91, 0.0], ["Ge", -0.01, 2.91, -2.77]], "-1": [["Si", 1.44, 1.22, 1.44], ["Si", -1.43, 1.26, -1.44], ["Si", -1.34, -1.43, 1.38], ["Si", 1.38, -1.42, -1.34], ["Ge", -2.77, 2.67, -0.03], ["Ge", 0.04, 2.66, 2.78], ["Ge", 2.79, 2.66, 0.03], ["Ge", -0.02, 2.67, -2.78], ["Ge", -2.75, -0.07, 2.78], ["Ge", 2.78, -0.07, -2.76], ["Ge", -2.75, -2.84, 0.02], ["Ge", 0.03, -2.84, -2.75], ["Ge", -2.8, -0.08, -2.8], ["Ge", 2.78, -2.84, -0.01], ["Ge", 0.0, -2.84, 2.78], ["Ge", 2.83, -0.09, 2.82]]}}}, "notes": {"on all the methods": ["Charges from +2 to −4 were calculated, in a supercell of 54 atoms whose images lie 11.8 Å apart. There, at one mean-value k-point, away from Γ, VASP relaxed 62 defect structures with PBEsol, and then, with r²SCAN, the best at each charge that the defect held. A relaxation stops, often at its first step in the second functional, once it is predicted to gain under 4 meV more in the first or 8 meV in the second (16 after its first step), and that gain is counted. One that runs out of steps may have up to 50 meV left. The size correction (after Kumagai and Oba) uses a static permittivity of 13.0. Of the structures in PBEsol, 20 began from random distortions, at charges of 0, −1 and −2. Where PBEsol left other forms near the best there, the lowest few were relaxed in r²SCAN too. That stage found no clearly lower state that is counted.", "Only the nearest neighbours are listed, so longer bonds may be left out.", "Every value leaves out spin–orbit coupling, which in r²SCAN narrows the host's gap by 0.06 eV (7%).", "The host was relaxed with its symmetry kept. On a coarser k-mesh that both codes took, VASP's gap with the supercell's PAW files differs from our DFT code's in HSE06 by +0.009 eV (+0.9%), and in DD-RSH-CAM by +0.058 eV (+5.8%). The conduction-band bottom is set by our DFT code's gap, so depths below it from VASP's cells would change by as much against VASP's own.", "DD-RSH-CAM's share of exact exchange comes from the electronic permittivity in r²SCAN, and wasn't made self-consistent. Fitted to the screening in the random-phase approximation on r²SCAN's bands, its inverse range is 1.22 Å⁻¹.", "The search can still miss a lower structure. In 91 settled defects of a random sample, twelve further random starting structures at each charge that they held lowered the least energy at some Fermi level by over 0.1 eV in 11, in r²SCAN's first supercell. The median of those falls was 0.4 eV (17% of the gap), and the largest 1.9 eV. Counting unstable charges too, 27 of 424 states fell by over 0.1 eV. This record's values include no such further random structures.", "To scale any error here, 0.1 eV is 9.1% of this crystal's gap in HSE06. The tests and other runs of ours that the methods' notes cite mostly used earlier builds of the programs."], "on r²SCAN": ["Aligned by the mean electrostatic potential, HSE06's valence-band top lies 0.21 eV below r²SCAN's, and its conduction-band bottom 0.11 eV above r²SCAN's, whose gap is 0.78 eV with the supercell's settings. Unless it is said below, a deep level stays put while those edges move, so its depth changes by that edge's shift.", "With r²SCAN, VASP also relaxed the states that are stable or nearly so in a larger supercell, of 128 atoms whose images lie 15.7 Å apart, and corrected them likewise. That changed their energies by +0.06 eV at 0, +0.19 eV at −1 and +0.15 eV at −2. In that cell they and the perfect crystal were last relaxed with four k-points in place of one, which by itself changed their energies by up to 0.11 eV. The results include those changes, while the structures and the relaxation that follows a capture are the first cell's. Any other charge takes the change of the nearest one that was repeated. Counting from the valence-band top, the first cell alone gave (0/−1) at 0.65 eV. A still larger cell might move (0/−1) by up to as much again, either way.", "At a charge of 0, with two unpaired electrons and 82% of the atoms' spin on one Cr, it has 4 Si at 2.40 to 2.43 Å, where Ge had 4 Si at 2.40 Å. At a charge of −1, with three unpaired electrons and 86% of the atoms' spin on one Cr, it has 4 Si at 2.39 Å, where Ge had 4 Si at 2.40 Å.", "These energies put the crystal 14 meV per atom above its competing phases of other formulas, which is within the functional's error, so it is taken as level with them, which narrows the chemical potentials' range or fixes them.", "At a charge of −1 the defect can capture a hole from the valence-band top, which frees 0.77 eV. The atoms then move, by 3.0 amu^½ Å in mass-weighted distance, and give 0.18 eV to phonons. By the forces that set off that motion, the phonons' mean energy is 26 meV. Any error in HSE06's gap passes into these energies. This isn't the light of a transition within Cr's own d or f shells, which wasn't calculated. In our tests of an earlier version of this method in GaN, emission peaks were 0.15 to 0.9 eV too low, or 4 to 26% of its gap. In r²SCAN a larger supercell with four k-points makes the relaxation energy 56% lower. With those four the defect's level is a partly filled band, which can hide a real Jahn–Teller distortion, so that cell's value may itself be too low. Neither cell's value is known to be right. This capture's own is the first cell's, so it and the distance, Huang–Rhys factor, barrier and emission that go with it can't be trusted. The zero-phonon line doesn't depend on it.", "Where Cr has a partly filled d or f shell, its levels are less sure, since r²SCAN misplaces such a shell.", "With the Fermi level at the valence-band top, the formation energy is 7.17 eV at a charge of −3 and 9.56 eV at −4. By these runs those charges are never stable, and in a larger cell the defect may not keep them.", "The chemical potentials rest on energies at 0 K in r²SCAN, by our DFT code, of the elements, the host and any competing phases, each relaxed within its symmetry and searched for lower magnetic states in small cells. Those phases were picked from lists of known and predicted crystals by earlier calculations and learned potentials' estimates, so one may have been missed. Unmeasured cells that seem to be only the host with a little of the guest weren't counted."], "on HSE06": ["Our DFT code then relaxed the perfect cell and five of the defect's structures in HSE06, on the same lattice. The perfect cell's atoms hardly moved. The valence-band top is the perfect cell's highest level, moved by HSE06's step from its k-point to the true top, and the gap of 1.1 eV is HSE06's by our DFT code.", "At each structure's end our DFT code searched for a lower electronic state, with the net spin free. The atoms were held in that search, so it can miss a state that is lower only once they have moved. At a charge of −4 the state that counts is that search's, with opposed moments and no net spin, and lies 0.13 eV below the state with no net spin from which the search began, which is part of its gain on relaxing.", "With r²SCAN, VASP also relaxed the states that are stable or nearly so in a larger supercell, of 128 atoms whose images lie 15.7 Å apart, and corrected them likewise. That changed their energies by +0.06 eV at 0, +0.19 eV at −1 and +0.15 eV at −2. In that cell they and the perfect crystal were last relaxed with four k-points in place of one, which by itself changed their energies by up to 0.11 eV. HSE06 wasn't run in that cell, and its energies at those charges are given the same changes. A still larger cell might move a level by up to as much again, either way. Any other charge takes the change of the nearest one that was repeated.", "As the Fermi level rises through the gap, the defect's charge goes from 0 to −1. (0/−1) lies 0.65 eV above the valence-band top and 0.44 eV below the conduction-band bottom. No positive state was found to be stable in the gap.", "Counting from the valence-band top, the study from r²SCAN's energies, in the same gap, has (0/−1) at 0.77 eV.", "At a charge of 0, with two unpaired electrons and 74% of the atoms' spin on one Cr, it has 4 Si at 2.43 Å, where Ge had 4 Si at 2.40 Å. At a charge of −1, with three unpaired electrons and 87% of the atoms' spin on one Cr, it has 4 Si at 2.41 Å, where Ge had 4 Si at 2.40 Å.", "In HSE06 some of the charge is in a band at a charge of −3, so that state is left out.", "The defect's own relaxation in HSE06 gained 0.02 eV at 0, 0.01 eV at −1, 0.01 eV at −2 and 0.15 eV at −4.", "At a charge of −1 the defect can capture a hole from the valence-band top, which frees 0.65 eV. The atoms then move, by 3.1 amu^½ Å in mass-weighted distance, and give 0.20 eV to phonons. By the forces that set off that motion, the phonons' mean energy is 27 meV. Any error in HSE06's gap passes into these energies. This isn't the light of a transition within Cr's own d or f shells, which wasn't calculated. This hybrid's light, as it's calculated here, wasn't checked against measurement. In r²SCAN a larger supercell with four k-points makes the relaxation energy 56% lower. With those four the defect's level is a partly filled band, which can hide a real Jahn–Teller distortion, so that cell's value may itself be too low. Neither cell's value is known to be right. This capture's own is the first cell's, so it and the distance, Huang–Rhys factor, barrier and emission that go with it can't be trusted. The zero-phonon line doesn't depend on it.", "Where Cr has a partly filled d or f shell, its levels are less sure, since its starting structures and spins come from semilocal functionals, and a hybrid too can misplace such a shell."], "on DD-RSH-CAM": ["Our DFT code then relaxed the perfect cell and five of the defect's structures in DD-RSH-CAM, on the same lattice. The perfect cell's atoms hardly moved. The valence-band top is the perfect cell's highest level, moved by DD-RSH-CAM's step from its k-point to the true top, and the gap of 1.0 eV is DD-RSH-CAM's by our DFT code. DD-RSH-CAM's share of exact exchange falls from 100% at short range to 8% at long range, which is the inverse of the crystal's electronic permittivity, and is half way between at 0.4 Å.", "At each structure's end our DFT code searched for a lower electronic state, with the net spin free. The atoms were held in that search, so it can miss a state that is lower only once they have moved. At a charge of −4 it found a state 1.17 eV lower, with a net moment of 4.0 μB, which isn't counted, since a carrier is in a band or a wide orbital there, which gains too much by exchange with itself in so small a cell.", "With r²SCAN, VASP also relaxed the states that are stable or nearly so in a larger supercell, of 128 atoms whose images lie 15.7 Å apart, and corrected them likewise. That changed their energies by +0.06 eV at 0, +0.19 eV at −1 and +0.15 eV at −2. In that cell they and the perfect crystal were last relaxed with four k-points in place of one, which by itself changed their energies by up to 0.11 eV. DD-RSH-CAM wasn't run in that cell, and its energies at those charges are given the same changes. A still larger cell might move a level by up to as much again, either way. Any other charge takes the change of the nearest one that was repeated.", "As the Fermi level rises through the gap, the defect's charge goes from 0 to −1. (0/−1) lies 0.61 eV above the valence-band top and 0.40 eV below the conduction-band bottom. No positive state was found to be stable in the gap.", "Counting from the valence-band top, the study from r²SCAN's energies, in HSE06's gap of 1.1 eV, has (0/−1) at 0.77 eV. That puts (0/−1) 0.32 eV below HSE06's conduction-band bottom.", "At a charge of 0, with two unpaired electrons and 71% of the atoms' spin on one Cr, it has 4 Si at 2.46 Å, where Ge had 4 Si at 2.40 Å. At a charge of −1, with three unpaired electrons and 84% of the atoms' spin on one Cr, it has 4 Si at 2.41 to 2.44 Å, where Ge had 4 Si at 2.40 Å.", "In DD-RSH-CAM some of the charge is in a band at a charge of −3, so that state is left out.", "The defect's own relaxation in DD-RSH-CAM gained 0.06 eV at 0, 0.04 eV at −1, 0.04 eV at −2 and 0.06 eV at −4.", "At a charge of −1 the defect can capture a hole from the valence-band top, which frees 0.61 eV. The atoms then move, by 3.4 amu^½ Å in mass-weighted distance, and give 0.22 eV to phonons. By the forces that set off that motion, the phonons' mean energy is 26 meV. Any error in DD-RSH-CAM's gap passes into these energies. This isn't the light of a transition within Cr's own d or f shells, which wasn't calculated. This hybrid's light, as it's calculated here, wasn't checked against measurement. In r²SCAN a larger supercell with four k-points makes the relaxation energy 56% lower. With those four the defect's level is a partly filled band, which can hide a real Jahn–Teller distortion, so that cell's value may itself be too low. Neither cell's value is known to be right. This capture's own is the first cell's, so it and the distance, Huang–Rhys factor, barrier and emission that go with it can't be trusted. The zero-phonon line doesn't depend on it.", "Where Cr has a partly filled d or f shell, its levels are less sure, since its starting structures and spins come from semilocal functionals, and a hybrid too can misplace such a shell."]}, "run_times": ["HSE06 single point, with a search for lower states, in our DFT code, 2 runs (54 atoms): 13 to 17 s each on one H200.", "HSE06 relaxation, with a search for lower states, in our DFT code, 6 runs (54 atoms): 9 to 31 s each on one H200.", "HSE06 band edges of the host in our DFT code (2 atoms): 6 s on 16 vCPUs (AMD EPYC).", "DD-RSH-CAM single point, with a search for lower states, in our DFT code (54 atoms): 19 s on one H100.", "DD-RSH-CAM relaxation, with a search for lower states, in our DFT code, 6 runs (54 atoms): 12 to 45 s each on one H200.", "DD-RSH-CAM band edges of the host in our DFT code (2 atoms): 13 s on 16 vCPUs (AMD EPYC).", "HSE06 relaxation, with a search for lower states, in our DFT code (54 atoms): 385 s on 8 vCPUs (AMD EPYC).", "DD-RSH-CAM single point, with a search for lower states, in our DFT code (54 atoms): 31 s on one H200.", "DD-RSH-CAM relaxation, with a search for lower states, in our DFT code (54 atoms): 1,095 s on 8 vCPUs (AMD EPYC).", "HSE06 single point of a reference in our DFT code, 2 runs (2 atoms): 22 to 29 s each on 8 vCPUs (AMD EPYC).", "r²SCAN single point, with a search for lower states, in our DFT code, 3 runs (54 atoms): 42 to 122 s each on 8 vCPUs (AMD EPYC, Intel Xeon).", "r²SCAN single point of a reference in our DFT code, 2 runs (2 atoms): 3 to 8 s each on 8 vCPUs (AMD EPYC)."]}